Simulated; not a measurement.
{"title": "Electromigration barriers: the Al adatom on Al3Zr(001)", "crystal": {"formula": "Al3Zr", "structure": "D023", "space group": "I4/mmm (139)", "r²SCAN conventional cell's edges in Å, and its angles": [4.002, 4.002, 17.224, 90.0, 90.0, 90.0]}, "face": "An ideal cut, bare and relaxed, with no search for a reconstruction or segregation. It has Al outermost. Of this plane's 4 ideal cuts it's the lowest in r²SCAN, at the exact composition. Those cuts are all between whole layers. A face with only part of its top layer wasn't among them, and can be lower.", "method": "Plane-wave PAW DFT, in a periodic slab of 80 atoms, 8.5 Å thick, with its lowest layers held, about 15 Å of vacuum and a dipole correction, at the perfect crystal's lattice at 0 K, with no spin–orbit coupling or zero-point energy. The learned potential PET-MAD proposed the starting structures, and gives none of the values. Structures and vibrations are r²SCAN's, without spin, with 0.25 eV of Gaussian smearing and k-points about 0.20 Å⁻¹ apart. Energies are single points on an interpolated mesh that is twice as fine, extrapolated from 0.15 eV of smearing to none, each with a search for lower electronic and magnetic states at 0.28 Å⁻¹. PBEsol and RPBE take those structures, scaled to their own volumes of the crystal. The smooth cutoff's middle is 360 eV in r²SCAN and 360 eV in the others.", "lab_check": "This method missed its lab check. The main method differed from 11 measured barriers of a metal's own adatom, on faces of Al, Cu, Ir, Rh and W, by 22% on average (9 too high), and gave no value for 1 more. Our limit for passing is 20%. Vacancies, formation energies and compounds' faces are unchecked.", "our_tests": "In r²SCAN, on pure metals, larger slabs moved 47 defects' easiest barriers on average by 5% of their mean size (0.29 eV at most, and 8 by over 10%), their formation energies by 10% (0.22 eV, and 22), and 39 activation energies by 4% (0.28 eV, and 7). Denser k-points moved barriers and activation energies by under 1% on average, and δD's prefactor by up to twofold. Compounds' faces weren't tested so. A search can miss a lower form or route. ", "about": "As this defect travels it carries 1 Al atom with it. A migration barrier is the highest saddle of the lowest route found on which the defect advances without end, over the lowest form that has the same atoms, which needn't lie on that route. How much it carries depends on its number too, so the activation energy adds its formation energy, with atoms taken from or given to the bulk. That is an effective energy at 300 °C, with the chemical potentials that the bulk's single defects set at the exact composition. δD is its number per area in equilibrium, with its vibrations' entropy, times its diffusion coefficient and an atom's volume, on a terrace with no steps or thermal expansion. Neither δD nor the activation energy is given where it forms for under 0.15 eV in this slab, since a face with so cheap a defect wouldn't stay as it was cut. Rates are from classical harmonic transition-state theory, with the forms in equilibrium with each other, and are poor for barriers under about 0.15 eV. All methods use r²SCAN's vibrations of all the free atoms, in which any mode under 1.0 THz counts as that, but for a saddle's unstable one. Diffusion is that of a walk on the listed hops. A hop with no prefactor of its own takes that of r²SCAN's limiting one, and a form with no vibrations of its own takes the entropy of r²SCAN's lowest. The walk's count of parallel paths can be threefold off. The temperatures stand for a working chip, an accelerated test and the hottest step in making its wiring, at zero pressure. The current's force isn't calculated here. Lengths are in Å, volumes in Å³, charges in e and moments in μB. Bader charges are rough, and are left out where the program found their basins unstable.", "search": {"about": "The potential tried the extra atom's hops, alone and in exchange with a neighbour. The defect could have at most two further misplaced atoms or empty sites, within about 5 Å, and no deeper than 1.6 Å. That width left out its displaced neighbours. It sought no saddle over 7 eV. r²SCAN screened the likely hops by single points, and refined the lowest routes by climbing-image elastic bands.", "on the potential": {"forms": 3, "elastic bands": 15}, "in r²SCAN": {"single points": 7, "relaxations": 3, "elastic bands": 1}}, "effective formation energy of its lowest form, eV": {"RPBE": 0.09}, "supercell": [[8.0032, -8.0032, 0.0], [8.0032, 8.0032, 0.0], [0.0, 0.0, 24.0]], "top layers of the clean face, in r²SCAN": {"Al": {"mean Bader charge": -0.11}}, "forms, with energies over each method's lowest": [{"form": 1, "energy, eV": {"r²SCAN": 0.0, "PBEsol": 0.0, "RPBE": 0.0}, "in r²SCAN": {"parts": [{"part": "Al adatom", "height over the top": 1.69, "straight beneath": "Zr, 3.8 down", "neighbours": {"Al": "4 at 2.63"}, "Bader charge": 0.12}], "structure": {"elements, in order": "Al24Zr8Al41Zr8", "positions": [[2.0008, 0.0, 6.5], [8.0032, -6.0024, 6.5], [2.0008, 2.0008, 8.6445], [6.0024, -4.0016, 6.5], [4.0016, -2.0008, 6.5], [6.0024, -2.0008, 8.6445], [6.0024, 0.0, 6.5], [4.0016, 2.0008, 6.5], [6.0024, 2.0008, 8.6445], [6.0024, 4.0016, 6.5], [12.0048, -2.0008, 6.5], [6.0024, 6.0024, 8.6445], [10.004, -4.0016, 6.5], [8.0032, -2.0008, 6.5], [10.004, -2.0008, 8.6445], [10.004, 0.0, 6.5], [8.0032, 2.0008, 6.5], [10.004, 2.0008, 8.6445], [10.004, 4.0016, 6.5], [8.0032, 6.0024, 6.5], [2.0008, -2.0008, 8.6445], [14.0056, 0.0, 6.5], [12.0048, 2.0008, 6.5], [6.0024, -6.0024, 8.6445], [0.0, 0.0, 8.7611], [4.0016, -4.0016, 8.7611], [4.0016, 0.0, 8.7611], [4.0016, 4.0016, 8.7611], [8.0032, -4.0016, 8.7611], [8.0032, 0.0, 8.7611], [8.0032, 4.0016, 8.7611], [12.0048, 0.0, 8.7611], [8.0033, -5.9996, 10.7991], [1.9937, -0.0011, 10.7845], [2.0083, 1.9935, 12.9368], [8.0031, -6.0392, 15.0273], [2.0438, 0.0096, 14.9938], [4.0005, -2.0079, 10.7845], [6.0051, -4.0017, 10.7991], [5.995, -1.9934, 12.9368], [4.0109, -1.9576, 14.9937], [5.9654, -4.0014, 15.0274], [4.0027, 2.0079, 10.7845], [6.0095, 0.001, 10.7845], [5.9953, 1.9936, 12.9308], [3.9922, 1.9576, 14.9939], [5.9595, -0.0096, 14.9937], [12.006, -2.0079, 10.7845], [6.0027, 4.0016, 10.7932], [5.9953, 6.0097, 12.9309], [11.9955, -1.9577, 14.9937], [5.9998, 4.0015, 14.9998], [8.0032, -2.0036, 10.799], [10.0014, -4.0016, 10.7991], [10.0115, -1.9935, 12.9367], [8.0033, -1.9639, 15.0272], [10.041, -4.0016, 15.0274], [8.0032, 2.001, 10.7932], [9.9969, 0.001, 10.7844], [10.011, 1.9938, 12.9308], [8.0033, 1.998, 14.9997], [10.0471, -0.0095, 14.9937], [8.0031, 6.0022, 10.7932], [10.0037, 4.0017, 10.7932], [2.0078, -1.9938, 12.9308], [8.0033, 6.0051, 14.9999], [10.0064, 4.0016, 14.9998], [12.0037, 2.008, 10.7845], [14.0127, -0.001, 10.7846], [5.995, -6.0098, 12.9369], [12.0142, 1.9578, 14.9938], [13.9625, 0.0095, 14.994], [-0.0001, 4.0018, 16.689], [0.0001, 0.0062, 12.8534], [4.0077, -4.0016, 12.8534], [4.0016, -0.0001, 12.778], [3.9956, 4.0016, 12.8534], [8.0032, -4.0016, 12.8474], [8.0033, -0.0062, 12.8532], [8.0031, 4.0016, 12.8375], [12.0048, 0.0001, 12.7781]]}}}, {"form": 2, "energy, eV": {"r²SCAN": 0.26, "PBEsol": 0.28, "RPBE": 0.3}, "in r²SCAN": {"parts": [{"part": "Al adatom", "height over the top": 1.65, "straight beneath": "Al, 3.5 down", "neighbours": {"Al": "4 at 2.61"}, "moment": 0.35}]}}], "hops, with energies likewise": [{"hop": 1, "from form": 2, "to form": 2, "moves": ["Al goes 2.45 Å, from off the sites to Al's site", "Al goes 2.45 Å, from Al's site to off the sites"], "saddle, eV": {"r²SCAN": 0.49, "PBEsol": 0.59, "RPBE": 0.48}, "r²SCAN Vineyard prefactor from form 1, THz": 1.3}], "directions": {"in any direction": {"the hops in one period of r²SCAN's route, each in some orientation and sense": [1], "limiting hop": {"r²SCAN": 1, "PBEsol": 1, "RPBE": 1}, "migration barrier, eV": {"r²SCAN": 0.49, "PBEsol": 0.59, "RPBE": 0.48, "spread": "0.12 eV, or 23% of their mean size"}, "form 1 isn't on this route, whose barrier from its own lowest form is, in eV": {"PBEsol": 0.31, "RPBE": 0.18}, "activation energy, with its formation, eV": {"PBEsol": 0.83}, "rates": {"r²SCAN unstable mode, i THz": 0.5, "r²SCAN Vineyard prefactor from form 1, in the fixed cell, THz": 1.3, "log10 of the passages over one such saddle each way, per second, over the number of defects in the lowest form": {"100 °C": {"r²SCAN": 5.5, "PBEsol": 4.1, "RPBE": 5.7, "spread": 1.6}, "300 °C": {"r²SCAN": 7.8, "PBEsol": 6.9, "RPBE": 7.9, "spread": 1.0}, "400 °C": {"r²SCAN": 8.5, "PBEsol": 7.7, "RPBE": 8.6, "spread": 0.9}}}, "log10 of the defect's own diffusion coefficient at 300 °C, in cm²/s": {"r²SCAN": -7.0, "PBEsol": -7.9, "RPBE": -6.8}, "log10 of δD, in cm³/s": {"100 °C": {"PBEsol": -21.8, "spread": 0.0}, "300 °C": {"PBEsol": -17.9, "spread": 0.0}, "400 °C": {"PBEsol": -16.8, "spread": 0.0}}, "limiting saddle, in r²SCAN": {"moving atoms": [{"element": "Al", "off the straight line": 0.08, "neighbours": {"Al": "3 at 2.55, 1 at 2.89, 1 at 3.02"}}, {"element": "Al", "off the straight line": 0.08, "neighbours": {"Al": "3 at 2.55, 1 at 2.89, 1 at 3.02"}}], "structure": {"elements, in order": "Al24Zr8Al41Zr8", "positions": [[2.0008, 0.0, 6.5], [8.0032, -6.0024, 6.5], [2.0008, 2.0008, 8.6445], [6.0024, -4.0016, 6.5], [4.0016, -2.0008, 6.5], [6.0024, -2.0008, 8.6445], [6.0024, 0.0, 6.5], [4.0016, 2.0008, 6.5], [6.0024, 2.0008, 8.6445], [6.0024, 4.0016, 6.5], [12.0048, -2.0008, 6.5], [6.0024, 6.0024, 8.6445], [10.004, -4.0016, 6.5], [8.0032, -2.0008, 6.5], [10.004, -2.0008, 8.6445], [10.004, 0.0, 6.5], [8.0032, 2.0008, 6.5], [10.004, 2.0008, 8.6445], [10.004, 4.0016, 6.5], [8.0032, 6.0024, 6.5], [2.0008, -2.0008, 8.6445], [14.0056, 0.0, 6.5], [12.0048, 2.0008, 6.5], [6.0024, -6.0024, 8.6445], [0.0, 0.0, 8.7611], [4.0016, -4.0016, 8.7611], [4.0016, 0.0, 8.7611], [4.0016, 4.0016, 8.7611], [8.0032, -4.0016, 8.7611], [8.0032, 0.0, 8.7611], [8.0032, 4.0016, 8.7611], [12.0048, 0.0, 8.7611], [8.0033, -6.0024, 10.844], [1.9882, 0.0075, 10.8099], [2.0202, 2.0008, 13.0261], [6.7246, -6.0024, 15.9578], [2.0789, -0.2405, 15.0494], [4.0016, -2.0008, 10.7732], [6.015, -4.0091, 10.8099], [6.0076, -1.9905, 12.8772], [4.0016, -2.0008, 14.9607], [5.9244, -3.7611, 15.0494], [3.9918, 2.0008, 10.7876], [6.0019, -0.0007, 10.77], [6.0067, 2.0008, 12.8694], [4.0059, 2.0008, 14.9924], [6.0005, 0.0272, 14.9478], [12.0048, -2.0008, 10.7732], [6.0019, 4.0023, 10.77], [6.0076, 5.9921, 12.8772], [12.0049, -2.0008, 14.9607], [6.0005, 3.9744, 14.9478], [8.0032, -2.0106, 10.7904], [9.9914, -4.0091, 10.8099], [9.9989, -1.9905, 12.8772], [8.0033, -1.9288, 14.9553], [10.0821, -3.7612, 15.0494], [8.0032, 2.0008, 10.7662], [10.0045, -0.0007, 10.77], [9.9998, 2.0008, 12.8694], [8.0033, 2.0008, 14.9544], [10.006, 0.0273, 14.9478], [8.0033, 6.0123, 10.7904], [10.0045, 4.0023, 10.77], [1.9956, -2.0111, 12.8773], [8.0032, 5.9305, 14.9552], [10.006, 3.9743, 14.9478], [12.0147, 2.0008, 10.7876], [14.0182, 0.0075, 10.8099], [5.9831, -6.0024, 13.026], [12.0007, 2.0008, 14.9924], [13.9276, -0.2404, 15.0493], [1.2791, 2.0008, 15.9584], [0.0, 0.0015, 12.9135], [3.9863, -3.9936, 12.8076], [4.017, -0.008, 12.8077], [4.017, 4.0096, 12.8076], [8.0032, -4.0031, 12.9135], [8.0032, 0.0116, 12.7932], [8.0032, 3.99, 12.7932], [11.9895, -0.008, 12.8076]]}}}}, "for reference, copper's adatom on (111), calculated alike": {"migration barrier, eV": {"r²SCAN": 0.05, "PBEsol": 0.05, "RPBE": 0.05}, "activation energy, with its formation, eV": {"r²SCAN": 0.94, "PBEsol": 0.99, "RPBE": 0.75}}, "doubts": ["Some of these results are doubtful; see the notes after them."], "notes_on_the_results": {"doubts": ["In r²SCAN the Al adatom on (001) forms for under 0.15 eV, so in equilibrium this face wouldn't stay as it was cut."]}, "run_times": ["r²SCAN relaxation of the crystal, and its stresses in each functional, in the DFT code (8 atoms): 140 s on 16 vCPUs (AMD EPYC).", "r²SCAN relaxation of the clean face in the DFT code (10 atoms): 14 s on 16 vCPUs (Intel Xeon).", "r²SCAN relaxation, 4 runs (80 to 81 atoms): 20 to 94 s each on 16 vCPUs (AMD EPYC 9755, Intel Xeon).", "r²SCAN single point, with a search for lower electronic states, in the DFT code, 4 runs (80 to 81 atoms): 168 to 789 s each on 16 vCPUs (AMD EPYC, Intel Xeon).", "PBEsol single point, with a search for lower electronic states, in the DFT code, 4 runs (80 to 81 atoms): 112 to 178 s each on 16 vCPUs (AMD EPYC, Intel Xeon).", "RPBE single point, with a search for lower electronic states, in the DFT code, 4 runs (80 to 81 atoms): 115 to 287 s each on 16 vCPUs (AMD EPYC, Intel Xeon).", "r²SCAN vibrations in the DFT code (80 atoms): 298 s on 16 vCPUs (Intel Xeon).", "search for forms and paths on a learned potential (81 atoms): 252 s on 16 vCPUs (AMD EPYC).", "r²SCAN single points on proposed structures in the DFT code, 2 runs (81 atoms): 40 to 109 s each on 16 vCPUs (AMD EPYC, Intel Xeon).", "r²SCAN climbing-image elastic band in the DFT code (81 atoms): 365 s on 16 vCPUs (Intel Xeon).", "r²SCAN vibrations in the DFT code (81 atoms): 45 s on one H100.", "r²SCAN vibrations, for some of the atoms, in the DFT code, 2 runs (81 atoms): 673 to 1,759 s each on 16 vCPUs (AMD EPYC, Intel Xeon)."]}